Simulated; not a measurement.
{"formula": "Ti3Pd4As4", "space_group": "I-42m", "property": "orbital make-up of the electronic states", "method": {"name": "r²SCAN, with Löwdin's projections of the states", "program": "our DFT code", "known_error": "In our tests on 61 crystals, our DFT code and VASP agreed within 0.05 eV on a centre and 1 point on a share nine times in ten, but another choice of orbitals often changes a share by 10 to 60% of itself, and typically moves a centre by 0.1 eV, or by 0.3 for an early metal's d and 0.7 for a metal's p."}, "notes": ["Our DFT code projects the states on free atoms' orbitals, made orthogonal by Löwdin's method, and our own script averages over energy, so counts and shares are approximate.", "A shell's centre is the mean energy of the middle 80% of its filled states, over all its element's atoms, and its marks are the means around their 10% and 90% points. Its count includes its share of the bonds, so a formally empty shell has one too.", "Energies are from the valence-band top, and states are counted down to −12 eV, or −17 for Ti 3d, As 4s and As 4p. A shell may have gaps between its marks, so its centre is a mean and needn't be a level. Weight in a distant band can pull a mark far out, and the centre too.", "The shares of the highest filled and the lowest empty state are means over any states that are degenerate with them. Those within 0.3 eV can differ, since a flatter band nearby can outweigh that state.", "The rest of the states lies in shells that aren't named, such as most elements' outer s, or in no orbital, as between the atoms. Most metals' empty p shells aren't projected on, so their neighbours' counts and shares take in part of that weight."], "caution": "The crystal's structure or ground state is in some doubt; see the notes after the results.", "structure": {"cell": {"a": 5.939, "c": 11.548}, "sites": [["Ti", "2a", 0, 0, 0], ["Ti", "4d", 0, 0.5, 0.25], ["Pd", "8i", 0.2437, 0.2437, 0.1282], ["As", "4c", 0, 0.5, 0], ["As", "4e", 0, 0, 0.256]], "relaxed_in": "r²SCAN", "starting_structure": "a calculated one from the Open Quantum Materials Database"}, "values": {"filled_shells": {"Ti 3d": {"electrons_per_atom": 2.8, "centre_eV": -2.1, "lower_mark_eV": -5.3, "upper_mark_eV": -0.4}, "Pd 4d": {"electrons_per_atom": 9.1, "centre_eV": -4.04, "lower_mark_eV": -5.4, "upper_mark_eV": -2.2}, "As 4s": {"electrons_per_atom": 1.6, "centre_eV": -11.28, "lower_mark_eV": -11.9, "upper_mark_eV": -6.3}, "As 4p": {"electrons_per_atom": 3.9, "centre_eV": -3.23, "lower_mark_eV": -5.6, "upper_mark_eV": -0.7}}, "shares_within_0.3_eV_of_the_valence_band_top_percent": {"Ti 3d": 64, "As 4p": 22, "Pd 4d": 9, "the rest": 4}, "shares_within_0.3_eV_of_the_conduction_band_bottom_percent": {"Ti 3d": 74, "Pd 4d": 12, "As 4p": 9, "As 4s": 2, "the rest": 3}, "shares_of_the_highest_filled_state_percent": {"Ti 3d": 75, "As 4p": 12, "Pd 4d": 9, "the rest": 4}, "shares_of_the_lowest_empty_state_percent": {"Ti 3d": 96, "Pd 4d": 2, "the rest": 2}}, "ground_state": {"method": "r²SCAN", "program": "our DFT code", "energy_above_hull_meV_per_atom": 80, "magnetic_order": "none"}, "notes_on_the_results": {"notes": ["The remaining notes are on the crystal's structure and ground state.", "Another structure of this formula, one from OQMD in space group Pm, lies 78 meV per atom below the crystal.", "At its size, the gap in r²SCAN is typically 20 to 40% too narrow, by our tests, and can be under half the real one."]}, "run_times": {"this_property": ["Our DFT code, r²SCAN single point with density of states (11 atoms, 6×6×6 k-mesh, 11×11×11 k-mesh for the density of states): 29 s on 16 vCPUs (AMD EPYC)."]}}